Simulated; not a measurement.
{"formula": "Rb2NaHoF6", "space_group": "Fm-3m", "property": "band gap under pressure", "method": {"name": "r²SCAN, from cells of slightly less and more volume with the shape and atoms relaxed, at 0 K", "program": "our DFT code", "known_error": "In our tests of r²SCAN on nine mostly stiff crystals without moments, the gap's dE/d ln V was on average 1.0 eV from the measured one and its dE/dP 7 meV per GPa, though a soft crystal's error per GPa can be many times that; none of those tests used our PAW files with 4f in the core."}, "notes": ["With 4f held in the core, the band edges are those of the other electrons, and the real crystal may have a 4f level between them.", "The remaining notes are on the crystal's structure and ground state.", "Ho is calculated as trivalent, with its 4f electrons held in the core, so their moment and levels are left out. Its PAW file is pslibrary's, regenerated with an added f projector that was set by agreement with VASP.", "The gap in r²SCAN is usually too narrow, but the 4f levels that are left out, above all Pr's and Tb's, can really lie inside a wide gap, and make the real one narrower still."], "values": {"gap_slope_with_pressure_meV_per_GPa": 123, "gap_slope_with_log_volume_eV": -5.12, "least_direct_gap_slope_with_log_volume_eV": -5.12, "hydrostatic_bulk_modulus_GPa": 41.7}, "structure": {"cell": {"a": 8.804}, "sites": [["Rb", "8c", 0.25, 0.25, 0.25], ["Na", "4a", 0, 0, 0], ["Ho", "4b", 0.5, 0.5, 0.5], ["F", "24e", 0.2562, 0, 0]], "relaxed_in": "r²SCAN", "starting_structure": "a calculated one from the Materials Project"}, "ground_state": {"method": "r²SCAN", "program": "our DFT code", "energy_above_hull_meV_per_atom": 0, "band_gap_eV": 7.59, "magnetic_order_without_4f_moments": "none"}, "notes_on_the_results": {"notes": ["With 2% less and more volume (steps of 0.02 in ln V), and the shape and atoms relaxed, the pressure changes by +0.88 and −0.79 GPa, which is a bulk modulus of 41.7 GPa.", "The r²SCAN gap changes by +104 meV when squeezed and by −101 meV when stretched, so dE/d ln V is −5.12 eV and dE/dP is 122.9 meV per GPa.", "The gap stays direct, so the least direct gap has nearly the same slope."]}, "run_times": {"this_property": ["Our DFT code, r²SCAN relaxation in a fixed cell, 3 runs (10 atoms, 6×6×6 k-mesh): from 10 s (2 steps) to 15 s (3 steps) on 4 vCPUs (AMD EPYC), summing to 38 s.", "Our DFT code, r²SCAN single point with band energies, 3 runs (10 atoms, 4×4×4 k-mesh, bands at 22 k-points): 7 to 8 s each on 4 vCPUs (AMD EPYC), summing to 22 s.", "Together these used 4.0 vCPU-minutes."]}}